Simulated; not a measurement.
{"formula": "Nb2MoRh", "space_group": "P4/mmm", "property": "surface energy and work function", "of": {"face": "(0 0 1)", "termination": "half a plane of Rh, with Nb at 1.61 Å beneath it as cut"}, "method": {"name": "r²SCAN on a slab", "program": "dft", "known_error": "In our r²SCAN tests, work functions were 0.2 eV too low on average and up to 0.7 (37 faces of 16 crystals), and five elements' mean surface energies within 21% of measurement; compounds' are untested."}, "notes": ["The surface stress is rough: in our test on one face of a metal, it went from 0.8 to 1.9 N/m with the mesh and the thickness.", "The cut leaves half of one plane on each side, and a face that ends in a whole plane can have very different values.", "The cut breaks 38.6 Nb–Rh (2.79 Å), 19.3 Rh–Rh (3.22 Å), 9.7 Mo–Rh (3.15 Å) and 9.7 Nb–Nb (3.22 Å) bonds per nm², for the two new faces together.", "The slab is bare and stoichiometric. A learned potential (PET-OMat) chose its cut and starting positions, from which r²SCAN relaxed it. A reconstruction may have been missed, and no other thickness was tried."], "structure": {"cell": {"a": 3.217, "c": 6.308}, "sites": [["Nb", "2g", 0, 0, 0.2444], ["Mo", "1c", 0.5, 0.5, 0], ["Rh", "1d", 0.5, 0.5, 0.5]], "relaxed_in": "r²SCAN", "starting_structure": "a calculated one from the Alexandria database", "slab": {"atoms": 16, "thickness_A": 12.6, "surface_cell": {"a": 4.55, "b": 4.55, "gamma": 90.0}}}, "values": {"surface_energy_J_per_m2": 2.31, "work_function_eV": 4.08, "tensile_surface_stress_averaged_over_directions_N_per_m": 2.5, "outer_atoms_move_out_from_slab_middle_A": {"Rh": -0.27}}, "ground_state": {"method": "r²SCAN", "program": "dft", "energy_above_hull_meV_per_atom": 25, "magnetic_order": "none"}, "notes_on_the_results": {"notes": ["Another cut of this face gives 2.27 J/m², as the mean of its two sides."]}, "run_times": {"this_property": ["The learned potential PET-OMat, first guess at the structure, which DFT may not use (4 atoms): 12 s on 4 vCPUs (AMD EPYC).", "The learned potential PET-OMat, screening and relaxations of candidate slabs, 3 runs (at most 112 atoms): from 27 s (1 face) to 2.0 min (14 faces) on 16 vCPUs, summing to 3.1 min.", "r²SCAN relaxation in a fixed cell (8 atoms, 144 k-points, cell with vacuum, 4 steps): 34 s on 4 vCPUs (Intel Xeon).", "r²SCAN relaxation in a fixed cell, 6 runs (cell with vacuum): from 17 s (16 atoms, 64 k-points, 5 steps) to 76 s (40 atoms, 36 k-points, 6 steps) on 16 vCPUs, summing to 4.9 min.", "r²SCAN single point, 7 runs: from 17 s (4 atoms, 3,179 k-points) to 48 s (8 atoms, 1,785 k-points) on 4 vCPUs (Intel Xeon), summing to 4.0 min.", "r²SCAN single point, 7 runs: from 10 s (8 atoms, 1,701 k-points) to 1.7 min (40 atoms, 72 k-points, cell with vacuum) on 16 vCPUs, summing to 5.8 min.", "Together these used 4.0 vCPU-hours.", "These runs were for 7 cuts of its faces together."]}}